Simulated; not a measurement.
{"formula": "V5Mo5Cr2", "space_group": "C2/m", "property": "orbital make-up of the electronic states", "method": {"name": "r²SCAN, with Löwdin's projections of the states", "program": "our DFT code", "known_error": "In our tests on 61 crystals, our DFT code and VASP agreed within 0.05 eV on a centre and 1 point on a share nine times in ten, but another choice of orbitals often changes a share by 10 to 60% of itself, and typically moves a centre by 0.1 eV, or by 0.3 for an early metal's d and 0.7 for a metal's p."}, "notes": ["Our DFT code projects the states on free atoms' orbitals, made orthogonal by Löwdin's method, and our own script averages over energy, so counts and shares are approximate.", "A shell's centre is the mean energy of the middle 80% of its filled states, over all its element's atoms, and its marks are the means around their 10% and 90% points. Its count includes its share of the bonds, so a formally empty shell has one too.", "Energies are from the Fermi level, and states are counted down to −17 eV. A shell may have gaps between its marks, so its centre is a mean and needn't be a level. Weight in a distant band can pull a mark far out, and the centre too.", "Densities of states are of both spins, and are converged to about 5%, except beside narrow peaks and in dips. Those at the Fermi level are averaged over about 0.1 eV, so beside a steep edge they take in its tail.", "The rest of the states lies in shells that aren't named, such as most elements' outer s, or in no orbital, as between the atoms. Most metals' empty p shells aren't projected on, so their neighbours' counts and shares take in part of that weight.", "The remaining notes are on the crystal's structure and ground state.", "r²SCAN puts the magnetic metals Cr, Fe and Co too low in energy beside many of their compounds, so one that has been made can seem unstable, most of all where that element is among its competing phases.", "r²SCAN can give a metal moments that are too large, or that the real one lacks, and can choose the wrong order."], "structure": {"cell": {"a": 9.112, "b": 4.263, "c": 9.143, "beta": 109.75}, "sites": [["V", "2a", 0, 0, 0], ["V", "4i", 0.1625, 0, 0.5021], ["V", "4i", 0.2537, 0, 0.2546], ["Mo", "2d", 0, 0.5, 0.5], ["Mo", "4i", 0.3312, 0, 0.9986], ["Mo", "4i", 0.4144, 0, 0.7475], ["Cr", "4i", 0.0799, 0, 0.7494]], "relaxed_in": "r²SCAN", "starting_structure": "a calculated one from the Alexandria database"}, "values": {"filled_shells": {"V 3d": {"electrons_per_atom": 3.9, "centre_eV": -1.62, "lower_mark_eV": -3.5, "upper_mark_eV": -0.4}, "Mo 4d": {"electrons_per_atom": 5.3, "centre_eV": -2.51, "lower_mark_eV": -4.1, "upper_mark_eV": -0.8}, "Cr 3d": {"electrons_per_atom": 5.2, "centre_eV": -1.66, "lower_mark_eV": -3.5, "upper_mark_eV": -0.5}}, "states_at_the_fermi_level_per_eV_per_atom": 0.64, "mean_states_per_eV_per_atom_in_ranges_from_the_fermi_level": {"−1.5 to 0 eV": 1.33, "−0.3 to 0 eV": 0.75, "0 to 0.3 eV": 0.56, "0 to 1.5 eV": 0.74}, "shares_at_the_fermi_level_percent": {"V 3d": 46, "Mo 4d": 21, "Cr 3d": 15, "the rest": 17}, "states_at_the_fermi_level_per_eV_per_atom_of_its_element": {"V 3d": 0.72, "Mo 4d": 0.33, "Cr 3d": 0.59}}, "ground_state": {"method": "r²SCAN", "program": "our DFT code", "energy_above_hull_meV_per_atom": 70, "magnetic_order": "antiferromagnetic"}, "notes_on_the_results": {"notes": ["Within 1.5 eV of the Fermi level the density of states, per eV and atom and averaged over about 0.1 eV, is highest (1.78) at −0.85 eV. It stays above half of that from −2.58 to −0.28 eV, which reaches beyond those 1.5 eV. Within 1.5 eV of the Fermi level it is lowest (0.50) at +0.90 eV."]}, "run_times": {"this_property": ["Our DFT code, r²SCAN single point with density of states (24 atoms, 128 k-points, 1,024-point k-mesh for the density of states, spin-polarised): 3.4 min on 16 vCPUs (AMD EPYC)."]}}